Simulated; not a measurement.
{"material": "monolayer MoSSe (Se side down) on ZrSiSe", "family": "contacts to monolayer semiconductors", "design": {"channel": "Se-down-MoSSe", "contact": "ZrSiSe", "face": null}, "system": "monolayer MoSSe (Se side down) on ZrSiSe", "channel": "MoSSe (Se side down)", "contact": "ZrSiSe", "contact_structure": "ZrSiS type", "contact_face": "(001)", "method": "One unstrained sheet on a slab of the contact, relaxed in r²SCAN+rVV10 by our DFT code, with 0.1 eV of Gaussian smearing, from a structure that the learned potential PET-MAD had chosen and relaxed. The free sheet's HSE06 band edges, with spin–orbit shifts from r²SCAN in VASP, are placed by the electrostatic potential at the sheet's innermost atoms. The values are the cells' weighted mean.", "check_against_measurements": {"summary": "Against published spectra of 18 monolayers on clean conductors (such as those of Bruix et al.), hole barriers were 0.20 eV off (root mean square, and 0.64 at worst), and the change from one channel to another 0.13 eV off, while three monolayer transistors' electron barriers (Xing et al. and Liu et al.) were 0.16 to 0.63 eV under the calculated ones. The change from one contact to another is much less sure: in those spectra it was 0.23 eV off, no better than predicting no change (0.20), and in devices, mostly of thicker flakes that were calculated as one sheet, it was 0.34 eV off against 0.42, a gain that rests on one laboratory's series, with only 5 of 14 large calculated changes measured at half their size or more. One more measured contact gave no result, as its relaxation didn't settle. A later comparison, with one spectrum each of MoSSe, WSSe, PtTe₂, phosphorene, arsenene and PbI₂ (such as that of Sakano et al.), was worse: their hole barriers were 0.38 eV off (0.73 for phosphorene), and a change of channel 0.41 eV, against 0.73 for predicting none. Beyond those, only the dichalcogenides of Mo and W, PtSe₂, InSe and GaSe were compared. The other properties, the metallic compounds and most of the other contacts weren't.", "properties": {"electron barrier": {"bar": "missed, with an error of 0.23 eV in a change of contact in spectra, against 0.20 for predicting no change, though it met the bar in devices and, over all the spectra, for a change of channel", "least_change_taken_as_resolved": "0.45 eV"}, "hole barrier": {"bar": "missed, with an error of 0.23 eV in a change of contact in spectra, against 0.20 for predicting no change, though it met the bar in devices and, over all the spectra, for a change of channel", "least_change_taken_as_resolved": "0.45 eV"}}, "failed": {"a barrier's change between two contacts, against spectra": "an error in a change of 0.23 eV, against a bar of 0.40 and 0.20 for predicting no change, though it beat that against devices"}}, "limits": "This is an ideal, clean and static contact to an undoped sheet, unlike a metal that is evaporated straight onto one. The free sheet's edges are moved rigidly, which leaves out the contact's screening of the gap and the mixing of their states. Barriers read from transistors can be far lower. Only pure Fe, Co and Ni have spin, and no charge density wave is looked for, though a contact's free top layer can relax into one. The sheet can shift one thin slab's work function by up to about 0.3 eV.", "notes": ["its edges are moved with the potential at its middle, so once carriers enter a band that lies on one side, the barriers can be off by about 0.3 eV"], "definitions": "The electron barrier is the sheet's conduction edge less the Fermi level, and the hole barrier the Fermi level less its valence edge. The spacing is between the two facing planes of atoms. The work of separation parts the two without letting either relax.", "free_sheet": {"structure": "Janus 2H", "lattice_A": [3.237, 3.237], "ionisation_energy_eV": 5.588, "electron_affinity_eV": 3.641}, "values": {"electron_barrier_eV": 1.321, "hole_barrier_eV": 0.626, "work_function_of_slab_underside_eV": 4.918, "vacuum_level_change_on_adding_sheet_eV": 0.788, "rigid_work_of_separation_J_per_m2": 0.296, "spacing_between_outer_planes_A": 3.461}, "cells": [{"contact_thickness": "2 layers", "contact_strains": [0.0217, -0.0108], "area_A2": 145.16, "weight": 1, "values": {"electron_barrier_eV": 1.321, "hole_barrier_eV": 0.626, "work_function_of_slab_underside_eV": 4.918, "vacuum_level_change_on_adding_sheet_eV": 0.788, "rigid_work_of_separation_J_per_m2": 0.296, "spacing_between_outer_planes_A": 3.461}, "largest_force_eV_per_A": 0.021, "structure_from_learned_potential": {"cell_A": [[-3.237, 11.212, 0.0], [-12.947, 0.0, 0.0], [0.0, 0.0, 35.873]], "symbols": ["Mo", "S", "Se", "Mo", "S", "Se", "Mo", "S", "Se", "Mo", "S", "Se", "Mo", "S", "Se", "Mo", "S", "Se", "Mo", "S", "Se", "Mo", "S", "Se", "Mo", "S", "Se", "Mo", "S", "Se", "Mo", "S", "Se", "Mo", "S", "Se", "Mo", "S", "Se", "Mo", "S", "Se", "Mo", "S", "Se", "Mo", "S", "Se", "Se", "Se", "Se", "Se", "Se", "Se", "Se", "Se", "Se", "Se", "Se", "Zr", "Zr", "Zr", "Zr", "Zr", "Zr", "Zr", "Zr", "Zr", "Zr", "Zr", "Si", "Si", "Si", "Si", "Si", "Si", "Si", "Si", "Si", "Si", "Si", "Si", "Si", "Si", "Si", "Si", "Si", "Si", "Si", "Si", "Si", "Si", "Zr", "Zr", "Zr", "Zr", "Zr", "Zr", "Zr", "Zr", "Zr", "Zr", "Zr", "Se", "Se", "Se", "Se", "Se", "Se", "Se", "Se", "Se", "Se", "Se", "Se", "Se", "Se", "Se", "Se", "Se", "Se", "Se", "Se", "Se", "Se", "Zr", "Zr", "Zr", "Zr", "Zr", "Zr", "Zr", "Zr", "Zr", "Zr", "Zr", "Si", "Si", "Si", "Si", "Si", "Si", "Si", "Si", "Si", "Si", "Si", "Si", "Si", "Si", "Si", "Si", "Si", "Si", "Si", "Si", "Si", "Si", "Zr", "Zr", "Zr", "Zr", "Zr", "Zr", "Zr", "Zr", "Zr", "Zr", "Zr", "Se", "Se", "Se", "Se", "Se", "Se", "Se", "Se", "Se", "Se", "Se"], "positions_A": [[-9.785, 0.984, 27.333], [-9.794, 2.851, 28.864], [-9.773, 2.859, 25.656], [-11.403, 3.786, 27.325], [-11.414, 5.653, 28.856], [-11.387, 5.66, 25.649], [-13.022, 6.587, 27.316], [-13.032, 8.453, 28.848], [-13.006, 8.463, 25.641], [-14.64, 9.39, 27.311], [-14.649, 11.255, 28.845], [-14.627, 11.264, 25.634], [-6.547, 0.979, 27.348], [-6.544, 2.85, 28.874], [-6.548, 2.842, 25.664], [-8.164, 3.786, 27.346], [-8.167, 5.654, 28.873], [-8.166, 5.649, 25.658], [-9.782, 6.589, 27.341], [-9.79, 8.457, 28.872], [-9.782, 8.459, 25.659], [-11.402, 9.394, 27.337], [-11.411, 11.26, 28.869], [-11.398, 11.267, 25.658], [-3.31, 0.978, 27.329], [-3.3, 2.85, 28.852], [-3.321, 2.845, 25.644], [-4.929, 3.781, 27.337], [-4.917, 5.655, 28.857], [-4.941, 5.644, 25.65], [-6.549, 6.582, 27.34], [-6.537, 8.456, 28.862], [-6.557, 8.445, 25.655], [-8.166, 9.385, 27.345], [-8.159, 11.258, 28.869], [-8.17, 11.248, 25.662], [-0.074, 0.98, 27.31], [-0.081, 2.846, 28.841], [-0.065, 2.852, 25.626], [-1.691, 3.783, 27.309], [-1.695, 5.65, 28.837], [-1.689, 5.653, 25.619], [-3.31, 6.586, 27.31], [-3.309, 8.453, 28.838], [-3.314, 8.457, 25.622], [-4.929, 9.388, 27.317], [-4.922, 11.257, 28.846], [-4.937, 11.258, 25.632], [-6.176, 9.182, 22.042], [-4.114, 6.119, 22.043], [-2.056, 3.057, 22.049], [0.001, -0.003, 22.051], [-11.177, 10.182, 22.046], [-9.119, 7.131, 22.054], [-7.061, 4.08, 22.053], [-5.002, 1.028, 22.046], [-14.125, 8.149, 22.046], [-12.066, 5.088, 22.044], [-10.004, 2.026, 22.042], [-6.618, 6.626, 20.934], [-4.559, 3.569, 20.93], [-2.499, 0.511, 20.931], [-3.675, 8.664, 20.93], [-11.618, 7.64, 20.93], [-9.559, 4.584, 20.934], [-7.5, 1.527, 20.93], [-8.677, 9.682, 20.93], [-1.615, 5.604, 20.93], [-12.502, 2.544, 20.931], [-13.678, 10.697, 20.93], [-5.148, 7.644, 18.78], [-3.088, 4.586, 18.779], [-1.028, 1.528, 18.779], [-15.151, 9.682, 18.779], [-10.149, 8.662, 18.78], [-8.09, 5.605, 18.782], [-6.03, 2.548, 18.78], [-7.208, 10.702, 18.779], [-13.091, 6.624, 18.779], [-11.031, 3.566, 18.78], [-8.972, 0.508, 18.779], [-7.65, 8.152, 18.791], [-5.591, 5.096, 18.791], [-3.532, 2.038, 18.79], [-4.708, 10.192, 18.79], [-12.651, 9.17, 18.79], [-10.592, 6.112, 18.791], [-8.533, 3.056, 18.791], [-6.473, -0.002, 18.79], [-2.648, 7.133, 18.789], [-13.535, 4.074, 18.789], [-11.475, 1.016, 18.79], [-6.179, 9.174, 16.627], [-4.119, 6.116, 16.627], [-2.06, 3.058, 16.627], [0.0, 0.0, 16.627], [-11.181, 10.193, 16.627], [-9.122, 7.135, 16.627], [-7.062, 4.077, 16.627], [-5.002, 1.019, 16.627], [-14.124, 8.154, 16.627], [-12.064, 5.096, 16.627], [-10.004, 2.039, 16.627], [-6.62, 6.625, 15.605], [-4.561, 3.568, 15.605], [-2.501, 0.51, 15.605], [-3.678, 8.664, 15.605], [-11.622, 7.645, 15.605], [-9.563, 4.587, 15.605], [-7.503, 1.529, 15.605], [-8.68, 9.683, 15.605], [-1.618, 5.606, 15.605], [-12.505, 2.548, 15.605], [-13.682, 10.702, 15.605], [-6.179, 9.174, 13.459], [-4.119, 6.116, 13.459], [-2.06, 3.058, 13.459], [0.0, 0.0, 13.459], [-11.181, 10.193, 13.459], [-9.122, 7.135, 13.459], [-7.062, 4.077, 13.459], [-5.002, 1.019, 13.459], [-14.124, 8.154, 13.459], [-12.064, 5.096, 13.459], [-10.004, 2.039, 13.459], [-6.62, 6.625, 12.435], [-4.561, 3.568, 12.435], [-2.501, 0.51, 12.435], [-3.678, 8.664, 12.435], [-11.622, 7.645, 12.435], [-9.563, 4.587, 12.435], [-7.503, 1.529, 12.435], [-8.68, 9.683, 12.435], [-1.618, 5.606, 12.435], [-12.505, 2.548, 12.435], [-13.682, 10.702, 12.435], [-5.149, 7.645, 10.275], [-3.09, 4.587, 10.275], [-1.03, 1.529, 10.275], [-15.153, 9.683, 10.275], [-10.151, 8.664, 10.275], [-8.092, 5.606, 10.275], [-6.032, 2.548, 10.275], [-7.209, 10.702, 10.275], [-13.094, 6.625, 10.275], [-11.034, 3.568, 10.275], [-8.974, 0.51, 10.275], [-7.65, 8.154, 10.275], [-5.591, 5.096, 10.275], [-3.531, 2.039, 10.275], [-4.708, 10.193, 10.275], [-12.652, 9.174, 10.275], [-10.593, 6.116, 10.275], [-8.533, 3.058, 10.275], [-6.473, 0.0, 10.275], [-2.648, 7.135, 10.275], [-13.535, 4.077, 10.275], [-11.475, 1.019, 10.275], [-6.179, 9.174, 8.126], [-4.119, 6.116, 8.126], [-2.06, 3.058, 8.126], [0.0, 0.0, 8.126], [-11.181, 10.193, 8.126], [-9.122, 7.135, 8.126], [-7.062, 4.077, 8.126], [-5.002, 1.019, 8.126], [-14.124, 8.154, 8.126], [-12.064, 5.096, 8.126], [-10.004, 2.039, 8.126], [-6.62, 6.625, 7.0], [-4.561, 3.568, 7.0], [-2.501, 0.51, 7.0], [-3.678, 8.664, 7.0], [-11.622, 7.645, 7.0], [-9.563, 4.587, 7.0], [-7.503, 1.529, 7.0], [-8.68, 9.683, 7.0], [-1.618, 5.606, 7.0], [-12.505, 2.548, 7.0], [-13.682, 10.702, 7.0]]}, "structure_after_dft": {"cell_A": [[-3.237, 11.212, 0.0], [-12.947, 0.0, 0.0], [0.0, 0.0, 35.873]], "symbols": ["Mo", "S", "Se", "Mo", "S", "Se", "Mo", "S", "Se", "Mo", "S", "Se", "Mo", "S", "Se", "Mo", "S", "Se", "Mo", "S", "Se", "Mo", "S", "Se", "Mo", "S", "Se", "Mo", "S", "Se", "Mo", "S", "Se", "Mo", "S", "Se", "Mo", "S", "Se", "Mo", "S", "Se", "Mo", "S", "Se", "Mo", "S", "Se", "Se", "Se", "Se", "Se", "Se", "Se", "Se", "Se", "Se", "Se", "Se", "Zr", "Zr", "Zr", "Zr", "Zr", "Zr", "Zr", "Zr", "Zr", "Zr", "Zr", "Si", "Si", "Si", "Si", "Si", "Si", "Si", "Si", "Si", "Si", "Si", "Si", "Si", "Si", "Si", "Si", "Si", "Si", "Si", "Si", "Si", "Si", "Zr", "Zr", "Zr", "Zr", "Zr", "Zr", "Zr", "Zr", "Zr", "Zr", "Zr", "Se", "Se", "Se", "Se", "Se", "Se", "Se", "Se", "Se", "Se", "Se", "Se", "Se", "Se", "Se", "Se", "Se", "Se", "Se", "Se", "Se", "Se", "Zr", "Zr", "Zr", "Zr", "Zr", "Zr", "Zr", "Zr", "Zr", "Zr", "Zr", "Si", "Si", "Si", "Si", "Si", "Si", "Si", "Si", "Si", "Si", "Si", "Si", "Si", "Si", "Si", "Si", "Si", "Si", "Si", "Si", "Si", "Si", "Zr", "Zr", "Zr", "Zr", "Zr", "Zr", "Zr", "Zr", "Zr", "Zr", "Zr", "Se", "Se", "Se", "Se", "Se", "Se", "Se", "Se", "Se", "Se", "Se"], "positions_A": [[-9.783, 0.988, 27.194], [-9.794, 2.855, 28.721], [-9.767, 2.865, 25.512], [-11.401, 3.79, 27.183], [-11.414, 5.656, 28.712], [-11.379, 5.667, 25.503], [-13.019, 6.59, 27.172], [-13.032, 8.456, 28.701], [-12.996, 8.466, 25.49], [-14.636, 9.392, 27.162], [-14.648, 11.256, 28.692], [-14.618, 11.266, 25.476], [-6.543, 0.98, 27.216], [-6.539, 2.852, 28.736], [-6.547, 2.842, 25.522], [-8.16, 3.788, 27.214], [-8.164, 5.656, 28.738], [-8.162, 5.653, 25.519], [-9.779, 6.593, 27.209], [-9.788, 8.46, 28.735], [-9.778, 8.464, 25.518], [-11.399, 9.399, 27.203], [-11.41, 11.265, 28.73], [-11.392, 11.272, 25.516], [-3.307, 0.981, 27.188], [-3.291, 2.854, 28.705], [-3.328, 2.847, 25.493], [-4.926, 3.783, 27.203], [-4.908, 5.658, 28.717], [-4.947, 5.645, 25.508], [-6.545, 6.584, 27.213], [-6.528, 8.461, 28.726], [-6.561, 8.443, 25.52], [-8.163, 9.388, 27.217], [-8.151, 11.263, 28.733], [-8.172, 11.246, 25.522], [-0.071, 0.981, 27.158], [-0.079, 2.846, 28.686], [-0.06, 2.855, 25.466], [-1.689, 3.785, 27.158], [-1.691, 5.651, 28.684], [-1.688, 5.657, 25.462], [-3.307, 6.588, 27.164], [-3.302, 8.456, 28.687], [-3.315, 8.459, 25.466], [-4.925, 9.392, 27.175], [-4.914, 11.262, 28.695], [-4.941, 11.26, 25.476], [-6.178, 9.187, 22.031], [-4.115, 6.123, 22.033], [-2.056, 3.062, 22.038], [-0.001, 0.002, 22.04], [-11.179, 10.177, 22.039], [-9.121, 7.13, 22.046], [-7.064, 4.085, 22.045], [-5.004, 1.034, 22.038], [-14.128, 8.152, 22.035], [-12.067, 5.086, 22.029], [-10.004, 2.022, 22.031], [-6.622, 6.627, 20.929], [-4.562, 3.572, 20.929], [-2.502, 0.515, 20.93], [-3.679, 8.667, 20.931], [-11.622, 7.641, 20.929], [-9.562, 4.585, 20.929], [-7.503, 1.528, 20.93], [-8.68, 9.683, 20.93], [-1.619, 5.605, 20.931], [-12.505, 2.544, 20.93], [-13.682, 10.697, 20.929], [-5.149, 7.646, 18.786], [-3.089, 4.588, 18.785], [-1.03, 1.529, 18.785], [-15.154, 9.683, 18.785], [-10.151, 8.663, 18.787], [-8.092, 5.606, 18.787], [-6.032, 2.549, 18.787], [-7.209, 10.704, 18.786], [-13.094, 6.624, 18.786], [-11.034, 3.566, 18.786], [-8.974, 0.508, 18.786], [-7.651, 8.155, 18.798], [-5.591, 5.098, 18.798], [-3.531, 2.04, 18.797], [-4.708, 10.194, 18.797], [-12.652, 9.172, 18.797], [-10.593, 6.114, 18.798], [-8.533, 3.057, 18.798], [-6.473, -0.0, 18.798], [-2.648, 7.136, 18.797], [-13.535, 4.076, 18.797], [-11.476, 1.018, 18.797], [-6.179, 9.174, 16.636], [-4.119, 6.116, 16.636], [-2.06, 3.058, 16.636], [0.0, 0.0, 16.636], [-11.181, 10.193, 16.636], [-9.122, 7.135, 16.636], [-7.062, 4.077, 16.636], [-5.002, 1.019, 16.636], [-14.124, 8.154, 16.636], [-12.064, 5.096, 16.636], [-10.004, 2.039, 16.636], [-6.62, 6.625, 15.629], [-4.561, 3.568, 15.629], [-2.501, 0.51, 15.629], [-3.678, 8.664, 15.629], [-11.622, 7.645, 15.629], [-9.563, 4.587, 15.629], [-7.503, 1.529, 15.629], [-8.68, 9.683, 15.629], [-1.618, 5.606, 15.629], [-12.505, 2.548, 15.629], [-13.682, 10.702, 15.629], [-6.179, 9.174, 13.537], [-4.119, 6.116, 13.537], [-2.06, 3.058, 13.537], [0.0, 0.0, 13.537], [-11.181, 10.193, 13.537], [-9.122, 7.135, 13.537], [-7.062, 4.077, 13.537], [-5.002, 1.019, 13.537], [-14.124, 8.154, 13.537], [-12.064, 5.096, 13.537], [-10.004, 2.039, 13.537], [-6.62, 6.625, 12.53], [-4.561, 3.568, 12.53], [-2.501, 0.51, 12.53], [-3.678, 8.664, 12.53], [-11.622, 7.645, 12.53], [-9.563, 4.587, 12.53], [-7.503, 1.529, 12.53], [-8.68, 9.683, 12.53], [-1.618, 5.606, 12.53], [-12.505, 2.548, 12.53], [-13.682, 10.702, 12.53], [-5.149, 7.645, 10.375], [-3.09, 4.587, 10.375], [-1.03, 1.529, 10.375], [-15.153, 9.683, 10.375], [-10.151, 8.664, 10.375], [-8.092, 5.606, 10.375], [-6.032, 2.548, 10.375], [-7.209, 10.702, 10.375], [-13.094, 6.625, 10.375], [-11.034, 3.568, 10.375], [-8.974, 0.51, 10.375], [-7.65, 8.154, 10.375], [-5.591, 5.096, 10.375], [-3.531, 2.039, 10.375], [-4.708, 10.193, 10.375], [-12.652, 9.174, 10.375], [-10.593, 6.116, 10.375], [-8.533, 3.058, 10.375], [-6.473, 0.0, 10.375], [-2.648, 7.135, 10.375], [-13.535, 4.077, 10.375], [-11.475, 1.019, 10.375], [-6.179, 9.174, 8.235], [-4.119, 6.116, 8.235], [-2.06, 3.058, 8.235], [0.0, 0.0, 8.235], [-11.181, 10.193, 8.235], [-9.122, 7.135, 8.235], [-7.062, 4.077, 8.235], [-5.002, 1.019, 8.235], [-14.124, 8.154, 8.235], [-12.064, 5.096, 8.235], [-10.004, 2.039, 8.235], [-6.62, 6.625, 7.123], [-4.561, 3.568, 7.123], [-2.501, 0.51, 7.123], [-3.678, 8.664, 7.123], [-11.622, 7.645, 7.123], [-9.563, 4.587, 7.123], [-7.503, 1.529, 7.123], [-8.68, 9.683, 7.123], [-1.618, 5.606, 7.123], [-12.505, 2.548, 7.123], [-13.682, 10.702, 7.123]]}}], "notes_on_the_results": {"notes": ["the sheet is polar, so its ionisation energy and affinity are those of the side that faces the contact; on the free sheet's far side the vacuum level differs from that side's by +0.74 eV, in r²SCAN"]}, "run_times": ["starting structure from the learned potential PET-MAD (180 atoms): 139 s on 16 vCPUs (AMD EPYC).", "r²SCAN+rVV10 relaxation in our DFT code (180 atoms): 1,168 s on 60 vCPUs (AMD EPYC).", "r²SCAN+rVV10 single point in our DFT code (180 atoms): 391 s on 60 vCPUs (AMD EPYC).", "r²SCAN+rVV10 single points on the whole and its two parts in our DFT code (180 atoms): 346 s on 60 vCPUs (AMD EPYC)."]}